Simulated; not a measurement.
{"formula": "CoTcCl6", "space_group": "C2/m", "property": "refractive index and optical absorption", "method": {"name": "r²SCAN+U+rVV10 by independent particles, moved to HSE06's gap, without excitons, local fields, phonons or spin–orbit coupling", "program": "dft", "known_error": "We have no test on magnets, and in our tests on 54 other crystals with direct gaps over 1.2 eV, it missed the refractive index measured below the gap by 3% on average."}, "notes": ["In a magnet one shift for all transitions is crude, and those within an ion's own shell, which colour many such crystals, are missing. Its magnetic order, with its orbitals, has less symmetry than the given structure, and so adds to any difference between polarisations. Domains, or warmth, would average that part out. Local fields would lower the index and the absorption most for light polarised perpendicular to its chains.", "The onsets share the error of HSE06's gap. In our tests on 44 magnetic insulators of 3d metals, HSE06 missed the measured gap, mostly an edge of absorption, by 0.7 eV on average, and was usually too wide.", "The remaining notes are on the crystal's structure and ground state.", "r²SCAN+U+rVV10 can choose the wrong magnetic order, or give one to a crystal that really has none."], "caution": "The crystal's structure or ground state is in some doubt; see the notes after the results.", "structure": {"cell": {"a": 6.093, "b": 10.578, "c": 5.987, "beta": 89.14}, "sites": [["Co", "2a", 0, 0, 0], ["Tc", "2c", 0, 0, 0.5], ["Cl", "4i", 0.3102, 0, 0.2593], ["Cl", "8j", 0.1511, 0.1542, 0.7395]], "relaxed_in": "r²SCAN+U+rVV10 (U = 2.3 eV on Co)", "starting_structure": "a calculated one from the Alexandria database"}, "values": {"refractive_index_at_long_wavelengths": 2.03, "electronic_permittivity": 4.14, "refractive_index_at_589_nm": 2.13, "refractive_index_at_589_nm_by_polarisation": {"at 43° from a": 2.07, "at 43° from b": 2.07, "nearly perpendicular to the ab plane": 2.24}, "birefringence_at_long_wavelengths": 0.144, "birefringence_at_589_nm": 0.173, "abbe_number": 12, "onset_of_direct_absorption_at_1_per_μm_eV": 3.06, "onset_above_band_gap_eV": 0.09, "onset_of_direct_absorption_at_10_per_μm_eV": 3.25, "direct_absorption_at_589_nm_per_μm": 0, "efficiency_of_an_ideal_solar_cell_0.5_μm_thick_by_direct_absorption_percent": 4.0}, "ground_state": {"method": "r²SCAN+U+rVV10", "program": "dft", "energy_above_hull_meV_per_atom": 26, "magnetic_order": "antiferromagnetic"}, "notes_on_the_results": {"notes": ["Every transition is moved up by 1.07 eV, which makes the least direct gap 2.97 eV, as in HSE06. That is also its band gap.", "The transition across r²SCAN+U+rVV10's least direct gap is weak: its Kane energy 2|p|²/m is 0.02 eV, as a mean over polarisations. No transition at that point up to 3.0 eV higher has a mean Kane energy of 1 eV.", "The polarisations' onsets lie close together: their spread, from where one reaches 1 per μm to where all do, is 0.07 eV.", "Up to 10 eV, the mean ε₂, smoothed by 0.1 eV, has peaks of 3.4 at 4.3 eV, 4.3 at 5.5 eV, 4.2 at 6.2 eV and 3.8 at 6.6 eV.", "Sunlight (AM1.5G) offers 2.0 mA/cm² above the band gap of 2.97 eV, of which a film 500 nm thick on a mirror, with no reflection at its front, absorbs 1.6. With only the radiative loss of a perfect absorber with that gap, a film's efficiency would be 4.0%.", "The remaining notes are on the crystal's structure and ground state.", "In its magnetic order, a distortion shifts atoms by up to 0.03 Å, which is averaged out in the structure that is given.", "The crystal has moments on Tc, which has no U, and in our tests on such compounds the gap in r²SCAN+U+rVV10 was typically a third of HSE06's."]}, "run_times": {"this_property": ["HSE06 single point with band energies (16 atoms, 18 k-points, bands at 6 k-points, spin-polarised): 99 s on 16 vCPUs (Intel Xeon).", "r²SCAN+U+rVV10 single point with independent-particle optics (16 atoms, 144 k-points, 165 bands, k·p interpolation between the k-points, spin-polarised): 2.4 min on 16 vCPUs (AMD EPYC).", "r²SCAN+U+rVV10 single point with independent-particle optics (16 atoms, 144 k-points, 1 k-point for the optics, 48 empty bands, spin-polarised): 2.8 min on 16 vCPUs (AMD EPYC).", "Together these used 1.8 vCPU-hours."]}}